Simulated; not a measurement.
{"formula": "Co2AgAl3", "space_group": "P4/mmm", "property": "relaxed structure and formation energy", "method": {"name": "r²SCAN", "program": "dft", "known_error": "On magnetic metals in our tests, it missed measured formation enthalpies by 0.08 eV per atom and volumes by 2% on average. Its competing phases and elements may have used any of our builds. Put on one zero, their energies agreed within 0.13 meV per atom in nine of ten, but about one magnetic run in fifty ended in another state."}, "notes": ["A learned potential took the relaxation's first steps, and DFT finished it. No distortion of lower symmetry was looked for, except any that an order of spins or orbitals brings, so the crystal may be unstable against one.", "The hull is built from a list of measured and predicted phases of these elements, in the same method. Most of those were relaxed by a learned potential and then loosely by DFT, which in a few left the potential's cell as it was.", "In our tests the cohesive energies of 22 transition metals missed by 0.4 eV per atom on average, and a compound carries its elements' errors in proportion.", "The states at the Fermi level are averaged over about 0.1 eV.", "A label such as Al1 counts that element's sites, in the structure's order.", "The formation energy is relative to ferromagnetic fcc Co (lower in r²SCAN than its usual form), fcc Ag and fcc Al.", "Our list of phases has no other structure of this formula, so none was compared.", "r²SCAN puts the magnetic metals Cr, Fe and Co too low in energy beside many of their compounds, so one that has been made can seem unstable, most of all where that element is among its competing phases. In our tests, the formation energies of CoSb, Co₂P, Zr₂Co, HfCo₂, FeGe, FeSi and Cr₃Si lay about 0.1 to 0.2 eV per atom above measured ones, but those of Pt's alloys with Cr or Fe (CrPt₃, FePt, FePt₃ and Fe₃Pt) lay about as far below.", "r²SCAN can give a metal moments that are too large, or that the real one lacks, and can choose the wrong order."], "structure": {"cell": {"a": 2.873, "c": 9.444}, "sites": [["Co", "2g", 0, 0, 0.3483], ["Ag", "1a", 0, 0, 0], ["Al", "1d", 0.5, 0.5, 0.5], ["Al", "2h", 0.5, 0.5, 0.207]], "relaxed_in": "r²SCAN", "before_relaxation": {"source": "a calculated one from the Alexandria database", "space_group": "P4/mmm", "cell": {"a": 2.837, "c": 9.912}, "sites": [["Co", "2g", 0, 0, 0.3506], ["Ag", "1a", 0, 0, 0], ["Al", "1d", 0.5, 0.5, 0.5], ["Al", "2h", 0.5, 0.5, 0.2089]]}}, "values": {"formation_energy_eV_per_atom": -0.365, "energy_above_hull_meV_per_atom": 36, "cohesive_energy_eV_per_atom": 4.21, "band_gap_eV": 0.0, "states_at_fermi_level_per_eV_per_atom": 0.28, "unenhanced_sommerfeld_coefficient_mJ_per_K2_per_mol_of_atoms": 0.67, "density_g_per_cm3": 6.53, "volume_Å3_per_atom": 12.99, "magnetic_order": "antiferromagnetic", "kind_of_order_is_decided_in_this_method": true, "net_moment_μB_per_formula_unit": 0.0, "dimensions_of_bonding": 3, "is_polar": false, "nearest_neighbours_Å": {"Co–Al": 2.43, "Ag–Al": 2.82}, "neighbours": {"Co": "8 Al (4 at 2.43 and 4 at 2.49 Å) and 5 Co at 2.87 Å", "Ag": "8 Al at 2.82 Å and 4 Ag at 2.87 Å", "Al1": "8 Co at 2.49 Å and 6 Al (2 at 2.77 and 4 at 2.87 Å)", "Al2": "4 Co at 2.43 Å, 5 Al (1 at 2.77 and 4 at 2.87 Å) and 4 Ag at 2.82 Å"}, "shortest_distances_of_other_pairs_Å": {"Co–Ag": 3.29}, "lowest_mixture_of_other_formulas": [{"formula": "CoAl", "space_group": "Pm-3m", "share_of_atoms": 0.5, "formation_energy_eV_per_atom": -0.537, "structure_is_from": "the Materials Project"}, {"formula": "Co2Al5", "space_group": "P6_3/mmc", "share_of_atoms": 0.292, "formation_energy_eV_per_atom": -0.408, "structure_is_from": "the Materials Project"}, {"formula": "Ag4Al", "space_group": "P2_13", "share_of_atoms": 0.208, "formation_energy_eV_per_atom": -0.062, "structure_is_by_analogy": true}], "energy_above_that_mixture_meV_per_atom": 36}, "notes_on_the_results": {"notes": ["Its electrons could fill whole bands, but these overlap the next by at least 1.81 eV."]}, "run_times": {"relaxation_and_ground_state": ["The learned potential PET-OMat, first guess at the structure, which DFT may not use (6 atoms): 8 s on 4 vCPUs (Intel Xeon).", "r²SCAN single point, 14 runs: from 13 s (6 atoms, 392 k-points, light settings) to 49 s (12 atoms, 200 k-points, spin-polarised, light settings) on 4 vCPUs (Intel Xeon), summing to 6.7 min.", "r²SCAN single point, 3 runs (spin-polarised): from 15 s to 18 s (both of those: 12 atoms, 576 k-points) on 16 vCPUs (Intel Xeon), summing to 50 s.", "r²SCAN relaxation, 7 runs (spin-polarised): from 14 s (6 atoms, 486 k-points, 8 steps) to 29 s (12 atoms, 576 k-points, 4 steps) on 16 vCPUs (Intel Xeon), summing to 2.3 min.", "r²SCAN single point, 3 runs (12 atoms, spin-polarised, light settings): from 40 s (200 k-points) to 57 s (196 k-points) on 4 vCPUs (Intel Xeon), summing to 2.3 min.", "r²SCAN single point with band energies (12 atoms, 576 k-points, bands at 155 k-points, spin-polarised): 41 s on 16 vCPUs (Intel Xeon).", "Together these used 98 vCPU-minutes."]}}